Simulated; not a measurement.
{"step": "Mo(PF3)6* → Mo(PF3)5* + PF3*", "covered_by": "Si*, 26 in the cell, or 15.7 a nm²", "face": "tetragonal MoSi₂(112)", "about": "Part of a network of reactions for the thermal atomic layer deposition of MoSi2 on itself. The slab was cut from the crystal at rev-vdW-DF2's lattice (a = 3.215, c = 7.867 Å), and is 8.3 Å thick, with its lowest 57% of atoms held and Si outermost. In rev-vdW-DF2 it had the lowest surface energy of 19 endings of 9 low-index faces that aren't polar, each in its smallest cell, at chemical potentials midway between those of the film's equilibria with its two neighbouring solids. In rev-vdW-DF2's tests of this slab with Cl, CO and an adatom, a finer k-mesh than the energies' moved an energy of adsorption by up to 0.02 eV (1.8%), a wider cell (where the site was the same) by 0.03 eV (2.3%), and more held layers by 0.09 eV (7.4%), where the percentages are of those energies' mean size. Its outer atoms shift off their symmetric places, in patterns that lie within 0.02 eV a cell of one another. The film is taken to be this form of the crystal, though it may grow in another, or be amorphous.", "method": "Plane-wave PAW DFT in our DFT code. rev-vdW-DF2 made the structures and vibrations, from starts that learned potentials proposed, and r²SCAN+rVV10, optB88-vdW and RPBE are single points on those structures. optB88-vdW is close kin to rev-vdW-DF2, so their agreement shows little. RPBE has no dispersion, so it binds large fragments too weakly, to the slab and to each other. A star marks what is adsorbed. Energies are electronic, with no zero-point energy unless they say so. PET-MAD ran with D3 dispersion. The slab is Mo32Si80, with its lowest 64 atoms held, in a cell of 1.65 nm² by 32.5 Å, with a dipole correction. Its k-mesh is 2×2 shifted for structures and 2×2 shifted for energies, which are extrapolated from a Gaussian smearing of 0.2 eV. Each energy had a search for lower electronic states. rev-vdW-DF2's also tested for a magnet, and the other methods have spin only where it found one. In a bond or a structure the slab's atoms are marked (s) and the layer's (l), and z is from the slab's highest atom under the layer alone. Atoms count as bonded within 1.22 times the sum of their covalent radii plus 0.1 Å, and hollows of different stacking aren't told apart. Wavenumbers are with the slab held still, so by the reduced mass the stretch of a bond to one of its atoms is too low, by up to about half where that atom is much the lighter. The layer is held still too, so the stretch of a heavy atom's bond to one of its light atoms can be several times too low. The layer serves as the surface. Its atoms stay near their places in the lowest arrangement found in which all touch the slab, and none of the slab's moves by over about 1.8 Å. Each energy is taken against that layer alone. Whatever the equation names is added to the whole layer. Whether such a layer would form, or last at a process's temperature, isn't tested here. Each reactant and product is at its lowest found, in a cell of its own with the whole layer. But Mo(PF3)6* was sought by landing the free molecule, so a lower form may lie behind a barrier. A path may pass through such a form, and the values still count from the given one.", "the_layer_alone_in_rev-vdW-DF2": {"copies_by_their_bonds": {"Si to 1 Si": 10, "Si to 1 Mo and 2 Si": 4, "Si to 1 Mo and 3 Si": 4, "Si to 1 Mo and 4 Si": 2, "Si to 2 Si": 2, "Si to 1 Mo and 1 Si": 2, "Si to 4 Si": 1, "Si to 3 Si": 1}, "contacts_of_bonding_length_between_copies": {"Si–Si": 41}, "it_rebuilds_the_face": "It moves atoms of the slab by up to about 1.4 Å."}, "search": "The learned potential PET-MAD began 18 scans and 40 guesses with the bonds half made, and refined the lowest. DFT tried 1 of its lowest paths, and a lower one may exist. Moves between sites are taken to be faster than the step.", "known_errors": ["Against 15 barriers of small molecules on Ru, Rh, Ir and NiAl, derived from measurements (three are those of functionals that match molecular beams, one of them RPBE), the mean absolute error was 0.41 eV (46% of the mean size) in rev-vdW-DF2, 0.50 (55%) in r²SCAN+rVV10, 0.35 (39%) in optB88-vdW and 0.16 (18%) in RPBE. On average rev-vdW-DF2 put the 7 from the gas 0.56 eV (77%) too low, the 5 splittings on the surface 0.29 eV (31%) too low and the 3 recombinations 0.28 eV (22%) too high. In rev-vdW-DF2, 29 differences between them of over 0.2 eV (0.87 on average) were 58% off, and 86% had the right sign. So rev-vdW-DF2 missed our pass mark (0.2 eV and 25%, with differences under 50% off and 85% right in sign). RPBE met it. Trends between faces are barely tested. No measured case had a halogen, a precursor or a large ligand, or was on Mo or a silicide.", "In all 26 whole reactions that were checked against tabulated enthalpies (of metal halides, carbonyls and RuO₄), all four methods put the way from the gaseous precursor to the film too far uphill, by a mean 1.6 to 1.9 eV a molecule (47% to 57% of the mean size). Their spread doesn't show this error, and how it's shared among the steps is unknown.", "That check is of clean faces. Among spectators only two values were checked, water's binding among O on Ru and CO's barrier to burning among O on Rh (with 0.44 of a layer, against the measured 0.5), and the mean absolute error was 0.18 eV (20% of the mean size) in rev-vdW-DF2, 0.33 (37%) in r²SCAN+rVV10, 0.18 (21%) in optB88-vdW and 0.27 (30%) in RPBE. These are too few for a pass.", "A lower arrangement may exist. A fragment that is no step's reactant has seldom had such a start.", "Of 161 random states and tops on covered faces, a search twice as long from another seed found one lower by over 0.1 eV for 29 (18%), by 1.12 eV at most, and only a higher one for 25. It found one for 1 of the 2 that had none.", "In 14 random cases with no spin in the narrower cells, VASP's r²SCAN+rVV10 gave the saddles' heights over their two ends within 0.008 eV of this program's on average (1.0% of their mean size), and 0.04 eV at worst."], "outcome": "The top is a saddle that was converged on DFT's forces, with a negative curvature along its mode. DFT relaxations from its two sides gave the structures before and after it. Those could stop at 0.05 eV/Å, so either may be a shelf and no true minimum.", "top_above_the_reactants_eV": {"covered": {"rev-vdW-DF2": 1.0, "r²SCAN+rVV10": 1.1, "optB88-vdW": 0.89, "RPBE": 1.48, "range": "0.59 eV, 53% of their mean size (0.21 eV without RPBE)"}, "clean": {"rev-vdW-DF2": 1.35, "r²SCAN+rVV10": 1.48, "optB88-vdW": 1.25, "RPBE": 1.63}}, "top_above_the_free_molecule_eV": {"covered": {"r²SCAN+rVV10": -0.05, "optB88-vdW": -0.63, "RPBE": 1.24, "signs": "differ, but only by RPBE's"}, "clean": {"rev-vdW-DF2": 0.83, "r²SCAN+rVV10": 0.84, "optB88-vdW": 0.51, "RPBE": 1.97}}, "top_above_the_products_eV": {"covered": {"rev-vdW-DF2": 1.56, "r²SCAN+rVV10": 1.71, "optB88-vdW": 1.69, "RPBE": 1.14, "range": "0.57 eV, 37% of their mean size (0.15 eV without RPBE)"}, "clean": {"rev-vdW-DF2": 1.57, "r²SCAN+rVV10": 1.62, "optB88-vdW": 1.49, "RPBE": 0.75}}, "reaction_energy_eV": {"covered": {"rev-vdW-DF2": -0.56, "r²SCAN+rVV10": -0.61, "optB88-vdW": -0.79, "RPBE": 0.34, "range": "1.13 eV, 197% of their mean size (0.23 eV without RPBE)", "signs": "differ, but only by RPBE's"}, "clean": {"rev-vdW-DF2": -0.23, "r²SCAN+rVV10": -0.14, "optB88-vdW": -0.24, "RPBE": 0.88}}, "rise_of_the_top_from_the_clean_face_eV": {"r²SCAN+rVV10": -0.88, "optB88-vdW": -1.14, "RPBE": -0.73, "signs": "agree"}, "rates": {"about": "By transition-state theory, at kT/h over the highest in free energy of the top and the two sides, with no tunnelling, diffusion or count of equivalent paths. Where two fragments meet, a constant is per site, and is to be multiplied by both coverages. The adsorbate's atoms vibrate harmonically on a rigid slab, with imaginary modes and those under 50 cm⁻¹ raised to that, which understates the entropy of what is loosely bound. They leave out the layer's own vibrations and the entropy of its arrangements.", "°C": [200, 300, 400], "forward": {"rev-vdW-DF2_zero_point_change_to_the_top_eV": -0.05, "rev-vdW-DF2_prefactor_over_the_top_at_300_°C_per_s": "1.1e+13", "log10_rate_constant_per_s": {"rev-vdW-DF2": [2.9, 4.7, 6.0], "r²SCAN+rVV10": [1.8, 3.8, 5.2], "optB88-vdW": [4.0, 5.6, 6.8], "RPBE": [-2.2, 0.5, 2.4], "range": [6.2, 5.1, 4.4], "range_without_RPBE": [2.2, 1.8, 1.6]}}, "backward": {"rev-vdW-DF2_zero_point_change_to_the_top_eV": 0.0, "rev-vdW-DF2_prefactor_over_the_top_at_300_°C_per_s": "1.6e+13", "log10_rate_constant_per_s": {"rev-vdW-DF2": [-3.4, -0.5, 1.5], "r²SCAN+rVV10": [-5.0, -1.8, 0.4], "optB88-vdW": [-4.8, -1.7, 0.6], "RPBE": [1.0, 3.2, 4.7], "range": [6.0, 5.0, 4.3], "range_without_RPBE": [1.6, 1.3, 1.1]}}, "from_the_gas": {"about": "Of an ideal gas that is trapped at every collision, and then either leaves or takes this step, on 15 sites a nm².", "collisions_per_site_and_s_at_10_Pa": [3200.0, 2900.0, 2700.0], "log10_chance_per_collision": {"rev-vdW-DF2": [-4.7, -4.6, -4.5], "r²SCAN+rVV10": [-4.5, -4.4, -4.3], "optB88-vdW": [0.0, -0.1, -0.3], "RPBE": [-18.2, -15.7, -14.0], "range": [18.2, 15.6, 13.7], "range_without_RPBE": [4.7, 4.5, 4.2]}}}, "in_rev-vdW-DF2": {"apart": {"Mo(PF3)6*": "no bond to the slab", "Mo(PF3)5*": "Mo to 1 Si", "PF3*": "P to 2 Si"}, "along_the_path": {"before": {"eV_against_the_top_on_the_structures_mesh": -1.0, "parting_Mo1–P19_Å": 2.38, "bonded": "no bond to the slab"}, "top": {"eV_against_the_top_on_the_structures_mesh": 0.0, "parting_Mo1–P19_Å": 3.4, "bonded": "no bond to the slab"}, "after": {"eV_against_the_top_on_the_structures_mesh": -1.57, "parting_Mo1–P19_Å": 6.24, "bonded": "Mo to 1 Si"}}, "at_the_top": {"bonds_to_the_slab_Å": "none, and the nearest contact is 3.04 Å", "own_bonds_Å": {"Mo1–P3": 2.36, "F2–P3": 1.58, "P3–F4": 1.6, "P3–F5": 1.57, "Mo1–P7": 2.37, "F6–P7": 1.6, "P7–F8": 1.58, "P7–F9": 1.58, "Mo1–P11": 2.35, "F10–P11": 1.59, "P11–F12": 1.6, "P11–F13": 1.58, "Mo1–P15": 2.26, "F14–P15": 1.58, "P15–F16": 1.59, "P15–F17": 1.58, "F18–P19": 1.59, "P19–F20": 1.6, "P19–F21": 1.58, "Mo1–P23": 2.37, "F22–P23": 1.59, "P23–F24": 1.58, "P23–F25": 1.58}, "bader_charge_e": -0.34, "bader_charges_e": {"Mo1": 0.63, "F2": -0.79, "P3": 2.22, "F4": -0.8, "F5": -0.79, "F6": -0.79, "P7": 2.22, "F8": -0.79, "F9": -0.79, "F10": -0.82, "P11": 2.18, "F12": -0.82, "F13": -0.79, "F14": -0.79, "P15": 2.21, "F16": -0.79, "F17": -0.79, "F18": -0.8, "P19": 2.35, "F20": -0.82, "F21": -0.78, "F22": -0.81, "P23": 2.21, "F24": -0.81, "F25": -0.79}, "work_function_eV": {"the_layer_alone": 4.7, "with_it": 5.33}, "wavenumbers_cm-1": "49i 9 15 19 21 27 30 32 35 37 41 45 50 60 62 72 78 79 84 87 95 100 104 111 168 175 183 192 194 198 201 205 212 220 223 224 305 308 317 319 326 336 346 350 355 360 365 372 387 390 401 442 465 469 481 489 510 746 755 762 775 782 784 792 794 796 800 806 807 813 820 827 847 849 889", "structure_Å": "Mo1 0.00 0.00 6.40; F2 2.94 -0.16 8.19; P3 2.22 0.56 6.99; F4 3.38 0.34 5.91; F5 2.59 2.04 7.37; F6 0.99 -3.09 7.68; P7 0.07 -1.81 7.93; F8 0.59 -1.50 9.38; F9 -1.24 -2.59 8.34; F10 -1.24 2.56 4.39; P11 0.03 2.00 5.16; F12 1.09 2.25 3.99; F13 0.36 3.33 5.95; F14 0.10 2.11 9.02; P15 -0.84 1.22 8.10; F16 -1.91 2.35 7.79; F17 -1.65 0.53 9.27; F18 1.47 -3.82 4.90; P19 2.09 -2.37 5.14; F20 2.78 -2.18 3.70; F21 3.40 -2.82 5.92; F22 -2.61 -1.77 4.89; P23 -2.24 -0.57 5.87; F24 -3.21 0.52 5.25; F25 -3.19 -1.01 7.05"}}, "notes": ["Mo(PF3)6* is taken as it lands from the gas, with no full bond from its Mo to the slab. A form with one may be much lower, and may be the one in which it lands on another face.", "Some of the clean face's values are from a cell of another width."], "doubts": ["Some of these results are doubtful; see the notes after them."], "notes_on_the_results": {"doubts": ["Mo(PF3)6* moves distant atoms of the slab or the layer by up to 1.29 Å, so its energy may include a change of the face itself.", "Mo(PF3)5* moves distant atoms of the slab or the layer by up to 1.25 Å, so its energy may include a change of the face itself.", "The top moves distant atoms of the slab or the layer by up to 1.3 Å, so its energy may include a change of the face itself.", "The layer itself may not last. In rev-vdW-DF2 a structure of it in which a copy rose out of contact with the slab lay 0.45 eV lower, and was set aside."]}, "run_times": ["a search for a fragment's layers with the learned potential PET-MAD (151 atoms): 5,990 s on 16 vCPUs (AMD EPYC).", "anneals by molecular dynamics, and relaxations with a learned potential, and not DFT, 2 runs (138 to 140 atoms): 32 to 97 s each on one shared H100.", "relaxations with a learned potential, and not DFT, 2 runs (138 to 140 atoms): 2 s each on one shared H100.", "rev-vdW-DF2 relaxation of a slab in our DFT code, 12 runs (138 to 140 atoms): 125 to 1,508 s each on 16 vCPUs (AMD EPYC, Intel Xeon).", "rev-vdW-DF2 single point on a slab in our DFT code, with a search for lower electronic states, 4 runs (138 to 163 atoms): 55 to 236 s each on 16 vCPUs (AMD EPYC).", "a search for a fragment's poses with the learned potential PET-MAD (163 atoms): 1,603 s on 16 vCPUs (AMD EPYC).", "a search for a step's saddles with the learned potential PET-MAD, 2 runs (163 atoms): 2,733 to 4,797 s each on 16 vCPUs (AMD EPYC).", "rev-vdW-DF2 search for a saddle and its ends in our DFT code, with the learned potential PET-MAD choosing the steps (163 atoms): 2,194 s on 16 vCPUs (Intel Xeon).", "r²SCAN+rVV10 single point on a slab in our DFT code, with a search for lower electronic states, 2 runs (138 to 163 atoms): 177 to 369 s each on 16 vCPUs (AMD EPYC, Intel Xeon).", "optB88-vdW single point on a slab in our DFT code, with a search for lower electronic states, 2 runs (138 to 163 atoms): 61 to 141 s each on 16 vCPUs (Intel Xeon).", "RPBE single point on a slab in our DFT code, with a search for lower electronic states, 2 runs (138 to 163 atoms): 93 to 100 s each on 16 vCPUs (Intel Xeon).", "rev-vdW-DF2 force constants of an adsorbate by finite differences in our DFT code, 5 runs (163 atoms): 910 to 3,348 s each on 16 vCPUs (AMD EPYC, Intel Xeon)."]}